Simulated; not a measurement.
{"formula": "Ba2GaGeTe5", "space_group": "Cmc2_1", "property": "plasma frequency and Fermi velocity", "method": {"name": "r²SCAN+rVV10", "program": "The DFT code and BoltzTraP2 26.3.1", "known_error": "In our tests on 28 metals, its plasma frequencies missed the measured ones by 13% in the median and were mostly too high, most of all in the magnets Fe and FeSn, at 1.7 and 2.6 times the measured."}, "notes": ["BoltzTraP2 interpolated the bands from 1104 irreducible k-points. The sums over the Fermi surface are at 300 K, without spin–orbit coupling. The plasma frequency is Drude's, unscreened. All electrons are taken to have one mean free path λ, which isn't calculated. Correlations that make electrons heavier are left out."], "structure": {"cell": {"a": 4.447, "b": 20.724, "c": 13.288}, "sites": [["Ba", "4a", 0, 0.1119, 0], ["Ba", "4a", 0, 0.1247, 0.3862], ["Ga", "4a", 0, 0.4286, 0.2411], ["Ge", "4a", 0, 0.2265, 0.6619], ["Te", "4a", 0, 0.0487, 0.6332], ["Te", "4a", 0, 0.278, 0.0221], ["Te", "4a", 0, 0.3066, 0.3114], ["Te", "4a", 0, 0.3537, 0.691], ["Te", "4a", 0, 0.498, 0.4043]], "relaxed_in": "r²SCAN+rVV10", "starting_structure": "a calculated one from the Alexandria database"}, "values": {"plasma_frequency_eV": 1.67, "rms_fermi_velocity_1e5_m_per_s": 3.13, "resistivity_times_mean_free_path_1e-16_ohm_m2": 62.1, "lowest_plasma_frequency_eV": 0.39, "highest_plasma_frequency_eV": 2.35, "resistivity_times_mean_free_path_along_best_axis_1e-16_ohm_m2": 35.1, "resistivity_times_mean_free_path_along_worst_axis_1e-16_ohm_m2": 486}, "ground_state": {"method": "r²SCAN+rVV10", "program": "dft", "energy_above_hull_meV_per_atom": 81, "magnetic_order": "none"}, "notes_on_the_results": {"notes": ["The plasma frequency is 2.35 eV along c, 1.64 along a and 0.39 along b, with a root mean square of 1.67. On their own k-mesh, these sums have 0.37 states per eV and atom at the Fermi level.", "The resistivity times λ is 35.1 × 10⁻¹⁶ Ω m² along c, 56.1 along a and 486 along b, with a harmonic mean of 62.1."]}, "run_times": {"this_property": ["r²SCAN+rVV10 single point with band energies, 9 runs (18 atoms, 80 k-points): from 30 s (bands at 34 k-points) to 7.1 min (bands at 1,104 k-points) on 16 vCPUs (Intel Xeon), summing to 25 min.", "BoltzTraP2, band interpolation and Boltzmann transport, 5 runs (18 atoms, 4 bands): from 1 s (34 irreducible k-points) to 5 s (1,104 irreducible k-points) on 4 vCPUs (AMD EPYC), summing to 11 s.", "Together these used 6.8 vCPU-hours."]}}